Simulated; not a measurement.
{"formula": "ZrAs2", "space_group": "P4/nmm", "property": "optical response and colour of a metal", "method": {"name": "r²SCAN", "program": "dft", "known_error": "In our tests on 21 metals, its reflectance near 633 nm missed the measured one by 4 percentage points in the median, but by 19 to 28 in copper, TiN and AuAl₂, and in an earlier test by 38 in VN."}, "notes": ["The spectrum is that of independent particles, without local fields or spin–orbit coupling. The free electrons' damping isn't calculated, but taken as 0.1 eV. The transitions between bands are smeared by 0.1 eV, and their lifetimes, which would smooth peaks and dips, are left out.", "A reflectance is a flat surface's at normal incidence, and the colour is that of its mirror reflection in daylight. They and ε are means over polarisations. The film is free-standing and has that mean ε, and the sunlight is AM1.5G. The sphere is far smaller than the wavelength, and a value for a range is a mean over photon energy.", "The lowest plasmon is taken as the first energy at which ε₁ rises through zero with an ε₂ under 2, or under 5 if that zero is sharp. The strongest peak of energy loss can lie far higher. Over 8 eV ε₁ often grazes zero, so the plasmon can be many eV wide, and another zero could have counted. Its energy hasn't been tested against measurement."], "values": {"unscreened_plasma_energy_of_free_electrons_eV": 5.26, "least_unscreened_plasma_energy_over_polarisations_eV": 2.46, "polarisation_of_plasmon_and_onset": "across c", "lowest_plasmon_eV": 18.69, "interband_onset_eV": null, "reflectance_percent": {"450 nm": 53, "550 nm": 55, "633 nm": 57, "650 nm": 56}, "permittivity_at_633_nm": {"ε1": 6.8, "ε2": 27}, "interband_ε2": {"0.5 eV": 31, "0.75 eV": 23, "1 eV": 11, "1.25 eV": 9.2, "1.5 eV": 16, "2 eV": 26, "3 eV": 18, "5 eV": 14}, "colour_CIELAB": {"L*": 79, "a*": -1, "b*": 3, "C*": 3}, "sunlight_absorbed_by_an_opaque_piece_percent": 45, "daylight_through_a_10_nm_film_percent": 20, "width_of_hyperbolic_range_eV": 0.25, "absorption_of_a_small_sphere_in_water_um2_per_um3": {"400 to 700 nm": 11, "700 to 1350 nm": 5.0}, "mean_interband_ε2_from_800_to_2500_nm": 17}, "structure": {"origin_choice": 2, "cell": {"a": 3.762, "c": 8.171}, "sites": [["Zr", "2c", 0.25, 0.25, 0.2688], ["As", "2a", 0.75, 0.25, 0], ["As", "2c", 0.25, 0.25, 0.619]], "relaxed_in": "r²SCAN", "starting_structure": "a calculated one from the Alexandria database"}, "ground_state": {"method": "r²SCAN", "program": "dft", "energy_above_hull_meV_per_atom": 25, "magnetic_order": "none"}, "notes_on_the_results": {"notes": ["The free electrons' plasma energy is 5.26 eV (6.2 across c and 2.5 along c). The plasmon is given for light polarised across c, where the crystal conducts best. That polarisation's ε₁ first rises through zero at 1.30 eV, but with an ε₂ of 11 that is too damped to count as a plasmon. The lowest zero that is sharp, or has little loss, is the plasmon at 18.69 eV.", "Up to 8 eV, the mean ε₂ of the transitions between bands has local peaks of 27 at 1.9 eV and 20 at 4.1 eV. For light polarised across c, the ε₂ of the transitions between bands is already over 1 at 0.3 eV, the lowest energy that is looked at, so no onset is given. A clear window, in which it stays under 1 just above the plasmon, is looked for only where the plasmon lies under 5 eV.", "At 633 nm, by axis, ε is 0.34 + 32i across c and 20 + 17i along c. Depending on the polarisation, it reflects 61% across c and 48% along c, a contrast of 13 points.", "Between 0.5 and 5 eV, a small sphere of it in water absorbs with its most prominent peak at 1.27 eV, where its cross-section for each volume is 8.7 μm² per μm³ and ε is −2.4 + 11i for the polarisation that absorbs most. By 5 eV that cross-section has risen further, to 36. The sphere's plasmon needs ε₁ near −3.5 and a small ε₂.", "From 0.88 eV to 1.13 eV the crystal is hyperbolic: ε₁ is negative for one polarisation and positive for another, and in both larger in size than ε₂. The loss matters least at 1.03 eV, where ε is −23 + 15i across c and 14 + 9.2i along c. Its lower end is set by the positive ε₁, and just beyond it ε is 10 + 10i along c. Its upper end is set by the negative ε₁, and just beyond it ε is −12 + 12i across c.", "The remaining notes are on the crystal's structure and ground state.", "The crystal lies 25 meV per atom above another structure of this formula, a measured one (COD 1530914) in space group Pnma."]}, "run_times": {"this_property": ["r²SCAN single point with independent-particle optics (6 atoms, 512 k-points, 88 bands, k·p interpolation between the k-points): 44 s on 4 vCPUs (AMD EPYC)."]}}